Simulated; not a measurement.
{"material": "amorphous Y₆₂Ta₃₂Al₆ oxide", "family": "amorphous high-κ oxides", "design": {"base": "Y", "second": "Ta", "second_percent": 32, "third": "Al", "third_percent": 6, "fourth": null, "fourth_percent": 0, "nitrogen": 0}, "nominal_atomic_percent": {"Al": 2.13, "O": 64.54, "Ta": 11.35, "Y": 21.99}, "method": "One cell of this glass, which learned potentials quenched from the melt and DFT then relaxed. One cell's values scatter about the glass's. Springs kept the hot anions from pairing. So fast a quench leaves more disorder than a real glass has, and the composition may really crystallise or unmix. VASP then calculated the cells in r²SCAN+rVV10 at one k-point, without spin. A cell counts as relaxed if no force is over 0.15 eV/Å. A learned potential proposes how the ions follow a strain or a field, and directions in which it slides are pinned. That can leave one cell's modulus a fifth too high. The moduli are Voigt's averages, an upper bound. Neighbours are counted within 1.32 times the cation's usual distance to its three nearest anions, and their means are over the cations. The mean bond length averages each kind of bond's median. The formation energy is from the elements' crystals and molecules, whose runs had their own cutoff and k-meshes, with no correction. The electrons' responses are plain r²SCAN's. The spectrum is of independent electrons on a finer mesh, with the empty bands raised by HSE06's shift. Tauc's line is fitted where α is 30,000 to 200,000 per cm, and no gap is given where it ends well below the cells' lowest transitions. The index is at 633 nm, from ε∞ in a finite field, with that spectrum's dispersion.", "check_against_measurements": {"summary": "Against measurements on dense films and bulk glasses of oxides and oxynitrides, this method's mean error, and its root-mean-square error in a change, were: density 1% low and 5% (45 cases); Young's modulus 18% low and 21% (29 cases); index 1% high and 3% (34 cases); dielectric constant κ 3% low and 37% (76 cases); Tauc gap 13% low and 23% (31 cases, and 1 with no value). Over amorphous materials of all sorts, they were 1% high and 2% for 50 bond lengths, and 1% high and 13% for 53 coordination numbers. No formation energy or thermal conductivity was compared.", "properties": {"density": {"bar": "met", "least_change_taken_as_resolved": "12%"}, "Young's modulus": {"bar": "missed, with an error in a change of 21% (23% among films), against a bar of 11% and 64% for predicting no change", "least_change_taken_as_resolved": "26%"}, "refractive index": {"bar": "missed, with an error in a change of 4.1% among films, against a bar of 3.5% and 19% for predicting no change", "least_change_taken_as_resolved": "7%"}, "dielectric constant κ": {"bar": "missed, with an error in a change of 37% (45% among films), against a bar of 15% and 90% for predicting no change", "least_change_taken_as_resolved": "57%"}, "Tauc gap": {"bar": "missed, with an error in a change of 23%, against a bar of 9% and 39% for predicting no change", "least_change_taken_as_resolved": "26%"}, "mean bond length": {"bar": "missed, with an error in a change of 2.7% among films, against a bar of 2% and 22% for predicting no change", "least_change_taken_as_resolved": "4%"}, "mean coordination number": {"bar": "missed, with an error in a change of 13% (15% among films), against a bar of 10% and 69% for predicting no change", "least_change_taken_as_resolved": "17%"}}}, "atoms_in_the_cell": {"Al": 2, "O": 62, "Ta": 11, "Y": 21}, "density_g_per_cm3": 6.481, "youngs_modulus_gpa": 117.163, "mean_coordination": 6.382, "mean_bond_length_angstrom": 2.215, "formation_energy_ev_per_atom": -3.586, "static_dielectric_constant": 17.872, "refractive_index": 2.036, "tauc_gap_ev": 5.13, "bulk_modulus_gpa": 110.785, "shear_modulus_gpa": 44.255, "electronic_dielectric_constant": 4.019, "hse06_gap_between_levels_at_gamma_ev": 5.195, "failures": [], "structure_from_the_learned_potential": {"cubic_cell_side_angstrom": 10.817, "positions_angstrom": {"Al": [[0.496, 2.272, 7.103], [4.62, 2.473, 9.159]], "O": [[8.707, 9.083, 3.643], [2.027, 10.009, 6.914], [8.277, 8.051, 10.649], [6.938, 0.524, 3.708], [1.701, 7.367, 6.827], [4.819, 3.622, 1.645], [3.431, 6.352, 1.279], [6.63, 1.365, 0.624], [3.902, 9.763, 8.838], [1.103, 1.492, 0.436], [2.974, 10.05, 0.522], [10.142, 10.112, 10.592], [4.489, 6.822, 3.85], [3.732, 1.525, 10.307], [10.815, 5.649, 0.247], [5.986, 6.125, 1.518], [7.671, 0.215, 6.481], [10.374, 7.613, 5.625], [1.634, 4.545, 5.644], [6.201, 8.895, 4.781], [7.573, 6.621, 4.692], [9.452, 1.382, 2.549], [5.386, 8.146, 10.474], [6.84, 10.075, 9.244], [3.358, 6.689, 9.111], [6.773, 4.67, 6.559], [7.724, 3.683, 1.508], [3.702, 3.677, 8.264], [10.742, 10.167, 5.347], [7.956, 2.542, 8.566], [7.698, 2.748, 4.766], [4.715, 2.819, 5.552], [2.819, 4.605, 2.998], [8.88, 4.35, 10.387], [2.149, 2.039, 6.471], [9.272, 1.738, 10.651], [1.212, 8.746, 8.911], [0.451, 10.103, 2.323], [4.219, 8.197, 6.698], [9.032, 6.703, 1.995], [2.238, 4.166, 0.285], [5.893, 3.55, 9.859], [4.558, 0.939, 2.592], [0.211, 1.113, 8.409], [9.614, 9.286, 7.725], [0.127, 3.878, 1.786], [5.33, 9.205, 2.179], [0.823, 6.055, 3.281], [9.227, 4.533, 3.483], [1.782, 1.847, 3.411], [1.153, 7.571, 1.216], [3.906, 5.454, 6.125], [4.295, 10.772, 5.228], [2.136, 8.68, 3.947], [6.591, 6.176, 9.13], [9.767, 6.499, 8.546], [6.843, 8.131, 7.391], [9.289, 4.822, 6.223], [10.432, 2.182, 5.579], [6.114, 4.576, 3.818], [0.36, 3.76, 8.087], [5.269, 1.326, 8.011]], "Ta": [[3.016, 8.189, 8.146], [4.742, 5.268, 2.671], [6.906, 8.101, 9.438], [0.415, 8.99, 6.799], [9.305, 4.921, 1.525], [7.948, 4.692, 4.914], [10.471, 0.52, 1.224], [7.573, 2.732, 10.575], [1.597, 5.602, 1.493], [5.396, 10.369, 3.745], [3.338, 3.634, 6.421]], "Y": [[3.047, 8.514, 1.908], [1.982, 0.079, 9.546], [10.712, 8.202, 3.307], [9.043, 0.769, 4.585], [2.497, 6.568, 4.789], [2.976, 2.33, 1.612], [6.643, 2.33, 6.681], [10.436, 7.796, 10.257], [4.834, 5.644, 10.339], [8.953, 0.321, 8.788], [0.537, 3.527, 3.996], [7.139, 7.765, 2.692], [5.635, 6.712, 5.921], [5.087, 10.492, 0.057], [0.254, 5.685, 7.055], [0.288, 3.371, 10.206], [6.364, 2.461, 2.792], [5.477, 10.095, 7.153], [2.082, 0.231, 4.873], [8.207, 4.978, 8.325], [8.3, 8.665, 5.795]]}}, "structure_relaxed_by_dft": {"cubic_cell_side_angstrom": 10.791, "positions_angstrom": {"Al": [[0.49, 2.261, 7.082], [4.605, 2.46, 9.121]], "O": [[8.691, 9.092, 3.641], [2.037, 9.969, 6.909], [8.232, 8.047, 10.673], [6.912, 0.531, 3.729], [1.703, 7.346, 6.815], [4.811, 3.617, 1.621], [3.442, 6.33, 1.281], [6.612, 1.344, 0.627], [3.888, 9.745, 8.826], [1.099, 1.495, 0.436], [2.957, 10.041, 0.541], [10.117, 10.085, 10.562], [4.491, 6.822, 3.834], [3.716, 1.521, 10.273], [10.782, 5.641, 0.251], [5.995, 6.113, 1.501], [7.673, 0.204, 6.48], [10.362, 7.594, 5.605], [1.631, 4.533, 5.629], [6.188, 8.875, 4.783], [7.569, 6.619, 4.665], [9.399, 1.419, 2.528], [5.343, 8.12, 10.442], [6.816, 10.037, 9.206], [3.335, 6.649, 9.102], [6.752, 4.654, 6.541], [7.702, 3.672, 1.498], [3.694, 3.674, 8.237], [10.709, 10.15, 5.355], [7.944, 2.537, 8.533], [7.694, 2.739, 4.742], [4.707, 2.8, 5.505], [2.819, 4.602, 2.987], [8.866, 4.332, 10.355], [2.142, 2.026, 6.449], [9.246, 1.725, 10.618], [1.207, 8.719, 8.902], [0.412, 10.091, 2.334], [4.211, 8.165, 6.686], [9.035, 6.711, 1.995], [2.236, 4.168, 0.274], [5.877, 3.525, 9.821], [4.529, 0.935, 2.599], [0.21, 1.101, 8.382], [9.581, 9.247, 7.73], [0.135, 3.875, 1.778], [5.336, 9.191, 2.16], [0.821, 6.03, 3.276], [9.208, 4.527, 3.466], [1.758, 1.839, 3.395], [1.167, 7.553, 1.219], [3.905, 5.437, 6.097], [4.279, 10.741, 5.235], [2.139, 8.665, 3.93], [6.574, 6.145, 9.122], [9.745, 6.496, 8.535], [6.834, 8.088, 7.379], [9.269, 4.825, 6.211], [10.395, 2.184, 5.565], [6.116, 4.573, 3.804], [0.361, 3.747, 8.064], [5.261, 1.317, 7.983]], "Ta": [[3.01, 8.162, 8.14], [4.736, 5.264, 2.655], [6.88, 8.067, 9.429], [0.413, 8.964, 6.801], [9.284, 4.919, 1.519], [7.925, 4.688, 4.896], [10.424, 0.537, 1.214], [7.549, 2.723, 10.553], [1.598, 5.591, 1.492], [5.374, 10.342, 3.745], [3.333, 3.619, 6.389]], "Y": [[3.069, 8.49, 1.902], [1.96, 0.078, 9.528], [10.68, 8.17, 3.29], [9.027, 0.755, 4.553], [2.497, 6.563, 4.778], [2.973, 2.309, 1.602], [6.636, 2.318, 6.654], [10.391, 7.785, 10.248], [4.81, 5.59, 10.309], [8.904, 0.321, 8.747], [0.525, 3.517, 3.985], [7.128, 7.763, 2.672], [5.63, 6.7, 5.9], [5.071, 10.468, 0.044], [0.261, 5.668, 7.042], [0.285, 3.37, 10.179], [6.351, 2.452, 2.796], [5.464, 10.058, 7.132], [2.073, 0.229, 4.865], [8.193, 4.957, 8.297], [8.293, 8.646, 5.792]]}}, "run_times": ["melt and quench on the learned potential PET-MAD-S 1.6 (with VASP's single points, to correct its pressure), 6 runs (96 to 102 atoms): 8,175 to 9,013 s each on 4 vCPUs (AMD EPYC).", "r²SCAN+rVV10 relaxation in VASP, 6 runs (96 to 102 atoms): 281 to 2,901 s each on 16 vCPUs (AMD EPYC, Intel Xeon).", "r²SCAN response to a field in VASP, 4 runs (96 to 102 atoms): 1,045 to 1,536 s each on 16 vCPUs (AMD EPYC, Intel Xeon).", "r²SCAN+rVV10 force constants in VASP, 4 runs (96 to 102 atoms): 455 to 804 s each on 16 vCPUs (AMD EPYC, Intel Xeon).", "r²SCAN+rVV10 elastic constants in VASP, 6 runs (96 to 102 atoms): 1,010 to 1,914 s each on 16 vCPUs (AMD EPYC).", "HSE06 levels in VASP, 4 runs (96 to 102 atoms): 233 to 530 s each on 16 vCPUs (AMD EPYC).", "r²SCAN optical spectrum in VASP, 4 runs (96 to 102 atoms): 833 to 900 s each on 16 vCPUs (AMD EPYC, Intel Xeon)."]}